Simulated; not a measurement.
{"property": "core-level binding energies and their shifts (XPS)", "surface": "Si(100)-(2×1), with one Cl on each dimer atom", "species": "HfCp2Me2 (bis(cyclopentadienyl)dimethylhafnium), after a reaction on the surface. It is split into C11H13ClHf (with Cl from the slab, with no bond to the surface) and CH3 (bonded to the surface's Si). Within the adsorbate 1 Hf–C bond opened. Within the slab 1 Si–Cl bond opened.", "structure_from": "r²SCAN+rVV10 in our DFT code relaxed it, after a search with a learned potential. That search was for the whole adsorbate and met this product on the way, so other products may lie lower, and the barrier to it wasn't calculated. In that functional it lies at -1.95 eV from the clean slab and the free adsorbate.", "series": ["Core levels of the products of the adsorption of compounds of Hf on Si(100)-(2×1), with one Cl on each dimer atom, changing the ligands", "Core levels of the products of the adsorption of HfCp2Me2 on Si(100), changing how the surface is ended"], "slab": "The slab was cut from the bulk crystal, with 7 atomic layers and an H-capped back. The lowest 2 layers and their H are held. Here its cell has 56 Si, 32 H, 8 Cl, Hf and 12 C in all, on 1.18 nm², which makes 0.85 of the added species per nm².", "definition": "A binding energy is the energy that takes one electron out of that atom's core shell, with the other electrons relaxed and the nuclei held, as in the main line of an X-ray photoelectron spectrum (XPS). It counts from the clean face's vacuum level, with the substrate's own lines held where they are on the clean face, as spectra are aligned in practice. A measured spectrum counts from the sample's Fermi level, and so lies several eV lower, so it's the distances between the lines here, the substrate's included, that compare with one. A shift is this line less the other, so that a positive one is a higher binding energy. Its initial-state part is the change in the depth of the shell's Kohn–Sham level without a hole, and its final-state part is the rest, which is negative where the hole is better screened. Satellites, multiplets and vibrations are left out.", "method": "Plane-wave PAW DFT in VASP 6.6.1, in r²SCAN, HSE06 and PBEsol, all on that one structure, with a cutoff of 450 eV, real-space projectors, Gaussian smearing of 0.05 eV, a shifted 2×2 mesh, and the Coulomb kernel cut off across the vacuum. The PAW files are Si_GW, H, Cl_GW, Hf_sv_GW and C. Each energy is the difference of two self-consistent total energies, with and without the hole (ΔSCF). The hole is spherical and has no spin, and the rest of the core is frozen. The runs have no spin. The electron leaves the slab. Our own classical correction turns the thin slab, with a hole in every cell, into a thick solid with one hole. It treats the hole as a charge in a layered dielectric (after Komsa and Pasquarello, Phys. Rev. Lett. 110, 095505, 2013), whose permittivity is the slab's own answer to a field in r²SCAN. With a hole the bands' fillings are held, with few or no empty bands, so VASP's warnings of too few bands and of their order are expected. The energy is minimised until a step gains under 3 meV, or for at most 16 steps (twice, if those still gain over 30), in PBEsol from the ground state's orbitals, and then in each other functional from the last one's. That aims at the state which grows out of the ground state, though where the hole pulls an empty level down, electrons can drift into it. HSE06 took one point of that mesh, plus r²SCAN's change from there to the whole mesh. Charges are Bader's, from critic2, and count the hole's own. They're only a rough guide to a shift, since a hole makes its atom's basin swell, and the border between two atoms of one element moves easily. So a species' gain of Bader electrons overstates what the hole draws from the slab, most of all where its atom is bonded to the surface. A bond here is a distance within about 0.4 Å of the sum of two covalent radii.", "scale": "The calculation gives only differences, so each functional is made to match one measured line of each element, which no shift depends on: Hf 4f7/2 at 14.2 eV from the Fermi level in hafnium (as given by the X-Ray Data Booklet), with HSE06 made to match r²SCAN on HfCl4 gas instead; C 1s at 290.84 eV in CH4 gas (as given by Wang and Chong, 2025); Si 2p3/2 at 107.1 eV in SiH4 gas (our estimate from the 107.3 eV that Ozaki et al., 2016 give for Si 2p, which we take for the doublet's centre); Cl 2p3/2 at 207.39 eV in HCl gas (as given by Beach, 1985). ", "known_errors": "Our lab check was on bare and ended faces of Si, Ge, diamond and SiC, small organic molecules on Si and Ge, and bare III–V faces. r²SCAN missed 31 measured shifts between two lines of one element in one sample by 0.12 eV on average, or 25% of their mean size (HSE06 by 0.12 eV and PBEsol by 0.14 eV), and by 0.6 at most, and had the right sign in 24 of the 25 of 0.2 eV or more. It missed 6 distances between lines of unlike elements by 0.17 eV on average, or 0.06% (HSE06 by 0.16 eV and PBEsol by 0.24 eV), and by 0.3 at most. In a change of those from one species or surface to another it missed by 0.23 eV, or 25% of the changes' mean size. That met our own marks. It had no case like this one, with such a species on this sort of substrate, so these values' errors may be larger. A transition metal's own line in a compound is less sure: r²SCAN missed 6 measured shifts of Ti, Cr, Fe and Co between gases by 0.45 eV on average, or 18% (HSE06 by 0.30 eV). The scale of Hf is set in a metallic crystal, and carries over to other materials less well. On such scales r²SCAN's binding energies of gases were off from measurements by -0.1 to +0.1 eV for Sn, -1.2 to -0.3 eV for Ti, -1.1 to -0.3 eV for Cr, +0.3 to +0.4 eV for Fe and +0.2 to +0.9 eV for Co (at most 0.3%), and no other element was tested. A distance between such a line and another element's has that error too, and shifts between like compounds should be surer. On the molecules by which we chose the PAW files, r²SCAN's shifts differed on average from those of all-electron PySCF, whose whole core relaxes, by 0.04 eV for Hf (2%; 3 molecules; 0.25 eV in the final-state part alone), 0.05 eV for C (1%; 10 molecules; 0.03 eV in the final-state part alone), 0.18 eV for Si (7%; 6 molecules; 0.11 eV in the final-state part alone) and 0.09 eV for Cl (3%; 7 molecules; 0.03 eV in the final-state part alone). In tests on a few insulators and semiconductors, a line moved by 0.03 eV on average and 0.16 at most with the holes twice as far apart, at the same coverage (21 holes, in PBEsol); by 0.03 eV on average and 0.10 at most with a thicker slab (9 holes, in PBEsol); by 0.01 eV on average and 0.08 at most with a finer k-mesh (15 holes, in PBEsol); by 0.03 eV on average and 0.13 at most with a cutoff of 600 eV and exact projectors (9 holes, in r²SCAN). No shift of a surface species from a free molecule was checked against measurements, and such a one also has the error of the face's vacuum level. The lines are for this coverage, and include the field of the species in the other cells. In three PBEsol tests outside metals, a quarter of the coverage moved a line by 0.14 to 0.37 eV, or 14 to 27% of the species' change to the vacuum level. A line also depends on its structure: bonds 0.02 Å shorter moved one molecule's Hf 4f by 0.22 eV.", "substrate": {"about": "Its own lines are of a hole on one atom near the clean slab's middle, which is only 6 Å under its outermost atoms, moved by their initial-state shifts to the mean of that element's atoms there.", "binding_energy_eV": {"Si 2p3/2": {"r²SCAN": 104.93, "HSE06": 105.07, "PBEsol": 105.01}}, "standard_deviation_of_those_atoms'_levels_in_r²SCAN_eV": {"Si": 0.14}, "electronic_permittivity_in_the_slab's_middle_in_r²SCAN": 11.4, "change_of_the_vacuum_level_from_the_clean_face's_in_r²SCAN_eV": -0.4}, "lines": [{"line": "Hf 4f7/2", "atom": "Hf1", "which_is": "Hf in C11H13Hf, bonded to 11 C, and to Cl of the surface", "atoms_like_it_with_itself": 1, "bond_lengths_ang": {"C": "2.24 to 2.53", "surface Cl": [2.41]}, "height_over_the_clean_face's_outermost_heavy_atom_ang": 3.9, "binding_energy_eV": {"r²SCAN": 20.96, "HSE06": 20.82, "PBEsol": 20.71}, "shifts": [{"from": "free HfCp2Me2's Hf bonded to 12 C", "eV": {"r²SCAN": 0.0, "HSE06": 0.03, "PBEsol": -0.08}, "initial-state_part_in_r²SCAN_eV": 0.96, "final-state_part_in_r²SCAN_eV": -0.96}], "in_r²SCAN": {"bader_charge_without_and_with_the_hole_e": [2.14, 2.02], "species'_gain_of_bader_electrons_with_the_hole": 0.23, "correction_for_the_hole's_images_already_included_eV": 3.69}}, {"line": "C 1s", "atom": "C2", "which_is": "C in CH3, bonded to 3 H, and to Si of the surface", "atoms_like_it_with_itself": 1, "bond_lengths_ang": {"H": [1.09, 1.09, 1.09], "surface Si": [1.87]}, "height_over_the_clean_face's_outermost_heavy_atom_ang": -0.1, "binding_energy_eV": {"r²SCAN": 289.05, "HSE06": 289.11, "PBEsol": 289.03}, "shifts": [{"from": "free HfCp2Me2's C bonded to 3 H and Hf", "eV": {"r²SCAN": 0.62, "HSE06": 0.66, "PBEsol": 0.46}, "initial-state_part_in_r²SCAN_eV": 2.11, "final-state_part_in_r²SCAN_eV": -1.49}], "in_r²SCAN": {"bader_charge_without_and_with_the_hole_e": [-0.73, -1.44], "species'_gain_of_bader_electrons_with_the_hole": 0.26, "correction_for_the_hole's_images_already_included_eV": 3.07}}, {"line": "C 1s", "atom": "C3", "which_is": "C in C11H13Hf, bonded to H, 2 C and Hf", "atoms_like_it_with_itself": 10, "bond_lengths_ang": {"H": [1.08], "C": [1.41, 1.42], "Hf": [2.51]}, "height_over_the_clean_face's_outermost_heavy_atom_ang": 5.3, "binding_energy_eV": {"r²SCAN": 289.73, "HSE06": 289.83, "PBEsol": 289.78}, "shifts": [{"from": "free HfCp2Me2's C bonded to H, 2 C and Hf", "eV": {"r²SCAN": -0.41, "HSE06": -0.39, "PBEsol": -0.45}, "initial-state_part_in_r²SCAN_eV": 0.48, "final-state_part_in_r²SCAN_eV": -0.89}], "in_r²SCAN": {"bader_charge_without_and_with_the_hole_e": [-0.22, -1.28], "species'_gain_of_bader_electrons_with_the_hole": 0.12, "range_of_the_like_atoms'_initial-state_shifts_from_this_one_eV": [-0.14, 0.08], "correction_for_the_hole's_images_already_included_eV": 3.76}}, {"line": "C 1s", "atom": "C4", "which_is": "C in C11H13Hf, bonded to 3 H and Hf", "atoms_like_it_with_itself": 1, "bond_lengths_ang": {"H": [1.09, 1.09, 1.09], "Hf": [2.24]}, "height_over_the_clean_face's_outermost_heavy_atom_ang": 5.9, "binding_energy_eV": {"r²SCAN": 288.08, "HSE06": 288.13, "PBEsol": 288.18}, "shifts": [{"from": "free HfCp2Me2's C bonded to 3 H and Hf", "eV": {"r²SCAN": -0.34, "HSE06": -0.32, "PBEsol": -0.38}, "initial-state_part_in_r²SCAN_eV": 0.53, "final-state_part_in_r²SCAN_eV": -0.87}], "in_r²SCAN": {"bader_charge_without_and_with_the_hole_e": [-0.38, -1.21], "species'_gain_of_bader_electrons_with_the_hole": 0.12, "correction_for_the_hole's_images_already_included_eV": 3.88}}, {"line": "Si 2p3/2", "atom": "Si5", "which_is": "surface Si bonded to 3 Si, and to C of the species", "atoms_like_it_with_itself": 1, "bond_lengths_ang": {"Si": [2.36, 2.37, 2.42], "species C": [1.87]}, "height_over_the_clean_face's_outermost_heavy_atom_ang": -1.9, "binding_energy_eV": {"r²SCAN": 105.07, "HSE06": 105.21, "PBEsol": 105.12}, "shifts": [{"from": "the substrate's own line", "eV": {"r²SCAN": 0.14, "HSE06": 0.14, "PBEsol": 0.11}, "initial-state_part_in_r²SCAN_eV": -0.1, "final-state_part_in_r²SCAN_eV": 0.24}], "in_r²SCAN": {"bader_charge_without_and_with_the_hole_e": [0.92, -0.63], "correction_for_the_hole's_images_already_included_eV": 2.87}}, {"line": "Cl 2p3/2", "atom": "Cl6", "which_is": "surface Cl bonded to Hf of the species", "atoms_like_it_with_itself": 1, "bond_lengths_ang": {"species Hf": [2.41]}, "height_over_the_clean_face's_outermost_heavy_atom_ang": 2.6, "binding_energy_eV": {"r²SCAN": 203.4, "HSE06": 203.38, "PBEsol": 203.45}, "in_r²SCAN": {"bader_charge_without_and_with_the_hole_e": [-0.67, 0.05], "correction_for_the_hole's_images_already_included_eV": 3.58}}], "agreement_of_the_functionals": {"shifts_whose_sign_they_agree_on": 4, "shifts_whose_sign_they_disagree_on": 0, "other_shifts_within_0.1_eV_of_zero_in_one_or_more": 1, "their_mean_span": "0.09 eV, or 30% of the shifts' mean size"}, "clean_face's_top_atoms'_binding_energies_in_r²SCAN_eV": ["Cl bonded to Si, 0.0 Å deep: 204.56", "Si bonded to Cl and 3 Si, 1.9 Å deep: 105.80", "Si bonded to 4 Si, 3.2 Å deep: 104.85"], "structure": {"about": "In Å, with z along the outward normal. The atoms with lines are numbered, and the rest of the species and the slab's nearest atoms follow.", "cell_ang": [[10.872, 0.0, 0.0], [0.0, 10.872, 0.0], [0.0, 0.0, 28.0]], "atoms": ["Hf1 0.00 0.00 0.00", "C2 2.26 -2.17 -4.01", "C3 -1.17 1.78 1.33", "C4 1.13 0.00 1.94", "Si5 2.64 -2.58 -5.79", "Cl6 1.90 0.49 -1.39", "C -1.89 1.40 -0.80", "C -2.15 1.12 0.57", "C -0.31 2.47 0.44", "C -0.77 2.24 -0.87", "H -2.47 1.04 -1.65", "H -2.96 0.51 0.95", "H -1.07 1.75 2.41", "H 0.57 3.03 0.72", "H -0.30 2.61 -1.77", "C -1.29 -2.04 0.67", "C -1.64 -1.77 -0.67", "C -0.50 -1.97 -1.47", "C 0.56 -2.38 -0.62", "C 0.07 -2.42 0.69", "H -1.94 -1.97 1.53", "H -2.61 -1.46 -1.02", "H -0.44 -1.82 -2.54", "H 1.58 -2.57 -0.93", "H 0.64 -2.69 1.57", "H 1.51 1.00 2.16", "H 1.99 -0.67 1.86", "H 0.55 -0.32 2.81", "H 1.58 -1.32 -3.92", "H 3.18 -1.91 -3.47", "H 1.80 -3.04 -3.52", "Si 3.56 -0.81 -7.08", "Si 0.88 -3.50 -7.07", "Si 4.34 -4.29 -5.89", "Cl -0.55 0.62 -4.00", "Cl -0.56 -4.81 -3.93", "Cl 4.86 0.60 -3.94", "Cl -3.28 -2.08 -3.95", "Cl -3.23 3.30 -3.92", "Cl 2.11 3.33 -3.94", "Cl 4.87 -4.81 -3.95", "Si 2.14 -4.80 -8.56", "Si 4.86 -2.08 -8.57"]}, "run_times": ["the ground state of a slab in VASP, in PBEsol and then r²SCAN, with its answer to a field (109 atoms): 972 s on 16 vCPUs (AMD EPYC).", "the ground state of a slab in VASP, in PBEsol and then r²SCAN and then HSE06 (109 atoms): 871 s on 16 vCPUs (AMD EPYC).", "a core hole of a slab in VASP, in PBEsol and then r²SCAN, 6 runs (109 atoms): 260 to 816 s each on 16 vCPUs (AMD EPYC).", "a core hole of a slab in VASP, in PBEsol and then r²SCAN and then HSE06, 6 runs (109 atoms): 716 to 950 s each on 16 vCPUs (AMD EPYC, Intel Xeon)."]}